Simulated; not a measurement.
{"step": "Si2H6* → SiH3SiH2* + H*", "face": "NbSi₂(10-12)", "about": "Part of a network of reactions for the thermal atomic layer deposition of NbSi2 on itself. The slab was cut from the crystal at rev-vdW-DF2's lattice (a = 4.810, c = 6.607 Å), and is 7.6 Å thick, with its lowest 52% of atoms held and Si outermost. In rev-vdW-DF2 it had the lowest surface energy, by only 1 to 3%, of 24 endings of 6 low-index faces that aren't polar, each in its smallest cell, at chemical potentials midway between those of the film's equilibria with its two neighbouring solids. In rev-vdW-DF2's tests of this slab with Cl, CO and an adatom, a finer k-mesh than the energies' moved an energy of adsorption by up to 0.006 eV (0.5%), a wider cell (where the site was the same) by 0.01 eV (1.0%), and more held layers by 0.03 eV (2.5%), where the percentages are of those energies' mean size.", "method": "Plane-wave PAW DFT in our DFT code. rev-vdW-DF2 made the structures and vibrations, from starts that learned potentials proposed, and r²SCAN+rVV10, optB88-vdW and RPBE are single points on those structures. optB88-vdW is close kin to rev-vdW-DF2, so their agreement shows little, and RPBE has no dispersion, so it binds large fragments too weakly. A star marks what is adsorbed. Each fragment is alone in its cell on a clean face, where a film that grows is crowded and rough. Energies are electronic, with no zero-point energy unless they say so. The slab is Nb27Si60, with its lowest 45 atoms held, in a cell of 1.53 nm² by 25 Å, with a dipole correction. Its k-mesh is 2×2 shifted for structures and 3×3 shifted for energies, which are extrapolated from a Gaussian smearing of 0.2 eV. Each energy had a search for lower electronic states. rev-vdW-DF2's also tested for a magnet, and the other methods have spin only where it found one. Wavenumbers are with the slab held still, so by the reduced mass the stretch of a bond to one of its atoms is too low, by up to about half where that atom is much the lighter. Reactants and products are each at their lowest found, and apart, from runs that aren't among those timed here. For a metal complex that any cycle doses, a whole silane, H2, O2, O3 and N2O, that is only among the forms in which it lands from the gas. Free molecules and solids were relaxed in rev-vdW-DF2 too, in cells and meshes of their own, and each method has one cutoff for them and the slab. Atoms count as bonded within 1.22 times the sum of their covalent radii plus 0.1 Å, and hollows of different stacking aren't told apart.", "search": "The learned potential PET-MAD began 18 scans and 40 guesses with the bonds half made, and refined the lowest, which it also tried at 24 other places. Another learned potential climbed from 32 copies of the lowest tops. DFT tried 4 of the lowest paths, and a lower one may exist. Moves between sites and conformers are taken to be faster than the step. One calculator jumped between all these structures, which is the likely cause of any warning on its trajectory's energy.", "known_errors": ["Against 15 barriers of small molecules on Ru, Rh, Ir and NiAl, derived from measurements (three are those of functionals that match molecular beams, one of them RPBE), the mean absolute error was 0.41 eV (46% of the mean size) in rev-vdW-DF2, 0.50 (55%) in r²SCAN+rVV10, 0.35 (39%) in optB88-vdW and 0.16 (18%) in RPBE. On average rev-vdW-DF2 put the 7 from the gas 0.56 eV (77%) too low, the 5 splittings on the surface 0.29 eV (31%) too low and the 3 recombinations 0.28 eV (22%) too high. In rev-vdW-DF2, 29 differences between them of over 0.2 eV (0.87 on average) were 58% off, and 86% had the right sign. So rev-vdW-DF2 missed our pass mark (0.2 eV and 25%, with differences under 50% off and 85% right in sign). RPBE met it. Trends between faces are barely tested. No measured case had a halogen, a precursor or a large ligand, or was on Mo or a silicide.", "A random 162 steps were searched again on PET-MAD alone, about three times as hard and from another seed. In rev-vdW-DF2 its top was over 0.1 eV lower (about 14% of a typical barrier) in 24, and that much higher in 11. Only 10 of the lower ones were converged saddles that lead to the products, and those were at most 0.5 eV lower.", "As a test of the program alone, VASP made r²SCAN+rVV10 single points on the same structures for 1099 steps of smaller fragments without spin. Its barriers differed from our DFT code's by a mean 0.004 eV (0.6% of their mean size), and by at most 0.03."], "outcome": "The top is a saddle that was converged on DFT's forces, with a negative curvature along its mode. DFT relaxations from its two sides gave the structures before and after it. Those could stop at 0.05 eV/Å, so either may be a shelf and no true minimum.", "top_above_the_reactants_eV": {"rev-vdW-DF2": 0.0, "r²SCAN+rVV10": 0.0, "optB88-vdW": 0.01, "RPBE": 0.01, "range": "0.01 eV, of values near zero (0.01 eV without RPBE)"}, "top_above_the_free_molecule_eV": {"rev-vdW-DF2": -0.98, "r²SCAN+rVV10": -1.0, "optB88-vdW": -0.81, "RPBE": -0.13, "range": "0.87 eV, 119% of their mean size (0.19 eV without RPBE)", "signs": "agree"}, "reaction_energy_eV": {"rev-vdW-DF2": -1.02, "r²SCAN+rVV10": -1.2, "optB88-vdW": -0.77, "RPBE": -0.79, "range": "0.43 eV, 46% of their mean size (0.43 eV without RPBE)", "signs": "agree"}, "rates": {"about": "By transition-state theory, at kT/h over the highest in free energy of the top and the two sides, with no tunnelling, diffusion or count of equivalent paths. Where two fragments meet, a constant is per site, and is to be multiplied by both coverages. The adsorbate's atoms vibrate harmonically on a rigid slab, with imaginary modes and those under 50 cm⁻¹ raised to that, which understates the entropy of what is loosely bound.", "°C": [200, 300, 400], "forward": {"rev-vdW-DF2_zero_point_change_to_the_top_eV": -0.04, "rev-vdW-DF2_prefactor_over_the_top_at_300_°C_per_s": "7.8e+12", "log10_rate_constant_per_s": {"rev-vdW-DF2": [13.0, 13.1, 13.1], "r²SCAN+rVV10": [13.0, 13.1, 13.1], "optB88-vdW": [13.0, 13.1, 13.1], "RPBE": [13.0, 13.1, 13.1], "range": [0.0, 0.0, 0.0], "range_without_RPBE": [0.0, 0.0, 0.0]}}, "backward": {"rev-vdW-DF2_zero_point_change_to_the_top_eV": 0.01, "rev-vdW-DF2_prefactor_over_the_top_at_300_°C_per_s": "1.7e+14", "log10_rate_constant_per_s": {"rev-vdW-DF2": [3.0, 5.1, 6.6], "r²SCAN+rVV10": [1.0, 3.5, 5.2], "optB88-vdW": [5.6, 7.2, 8.4], "RPBE": [5.4, 7.1, 8.3], "range": [4.6, 3.7, 3.2], "range_without_RPBE": [4.6, 3.7, 3.2]}}, "from_the_gas": {"about": "Of an ideal gas that is trapped at every collision, and then either leaves or takes this step, on 15 sites a nm².", "collisions_per_site_and_s_at_10_Pa": [10000.0, 9300.0, 8600.0], "log10_chance_per_collision": {"rev-vdW-DF2": [0.0, 0.0, 0.0], "r²SCAN+rVV10": [0.0, 0.0, 0.0], "optB88-vdW": [0.0, 0.0, 0.0], "RPBE": [-2.3, -2.4, -2.5], "range": [2.3, 2.4, 2.5], "range_without_RPBE": [0.0, 0.0, 0.0]}}}, "in_rev-vdW-DF2": {"apart": {"Si2H6*": "Si to 2 Nb and 1 Si; H to 1 Nb (×2)", "H*": "H to 1 Nb and 1 Si", "SiH3SiH2*": "Si to 1 Nb and 2 Si; H to 1 Nb (×3); Si to 2 Nb and 2 Si"}, "along_the_path": {"before": {"eV_against_the_top_on_the_structures_mesh": 0.0, "parting_Si5–H8_Å": 1.75, "bonded": "Si to 2 Nb and 1 Si; H to 1 Nb (×2)"}, "top": {"eV_against_the_top_on_the_structures_mesh": 0.0, "parting_Si5–H8_Å": 1.92, "bonded": "Si to 2 Nb and 1 Si; H to 1 Nb (×2)"}, "after": {"eV_against_the_top_on_the_structures_mesh": -0.31, "parting_Si5–H8_Å": 2.94, "bonded": "Si to 2 Nb and 1 Si; H to 1 Nb; H to 1 Nb and 1 Si"}}, "at_the_top": {"bonds_to_the_slab_Å": {"Si5–Nb(s)": [2.66, 2.84], "Si5–Si(s)": [2.67], "H7–Nb(s)": [1.96], "H8–Nb(s)": [1.88]}, "own_bonds_Å": {"Si1–H2": 1.5, "Si1–H3": 1.5, "Si1–H4": 1.49, "Si1–Si5": 2.38, "Si5–H6": 1.52, "Si5–H7": 1.65}, "bader_charge_e": -0.55, "bader_charges_e": {"Si1": 1.96, "H2": -0.65, "H3": -0.64, "H4": -0.65, "Si5": 1.04, "H6": -0.62, "H7": -0.59, "H8": -0.39}, "work_function_eV": {"clean": 4.98, "with_it": 4.85}, "d_band_centre_of_the_bonded_atoms_when_clean_eV": 0.62, "largest_move_of_a_slab_atom_Å": 0.14, "wavenumbers_cm-1": "317i 67 69 129 154 186 222 415 425 470 489 574 672 741 830 893 913 1228 1366 1480 1988 2125 2138 2151", "structure_Å": "Si1 0.00 0.00 2.87; H2 -1.18 0.91 2.72; H3 0.59 0.20 4.23; H4 -0.46 -1.42 2.74; Si5 1.71 0.56 1.30; H6 2.72 1.25 2.20; H7 2.55 -0.86 1.28; H8 1.26 2.31 0.65; Nb(s) 1.46 1.67 -1.10; Nb(s) 2.82 -1.19 -0.64; Si(s) 3.92 1.21 -0.03"}}, "doubts": ["Some of these results are doubtful; see the notes after them."], "notes_on_the_results": {"doubts": ["On PET-MAD the molecule broke as it landed in 15 of 40 tries, so it probably also has a faster way to split than this one."]}, "run_times": ["a search for a fragment's poses with the learned potential PET-MAD (95 atoms): 325 s on 16 vCPUs (AMD EPYC).", "a search for a step's saddles with the learned potential PET-MAD (95 atoms): 1,016 s on 16 vCPUs (AMD EPYC).", "rev-vdW-DF2 search for a saddle and its ends in our DFT code, with the learned potential PET-MAD choosing the steps, 2 runs (95 atoms): 411 to 792 s each on 16 vCPUs (AMD EPYC).", "rev-vdW-DF2 relaxation of a slab in our DFT code (87 atoms): 33 s on 16 vCPUs (AMD EPYC).", "rev-vdW-DF2 single point on a slab in our DFT code, with a search for lower electronic states, 3 runs (87 to 95 atoms): 16 to 259 s each on 16 vCPUs (AMD EPYC).", "r²SCAN+rVV10 single point on a slab in our DFT code, with a search for lower electronic states, 2 runs (87 to 95 atoms): 89 to 151 s each on 16 vCPUs (AMD EPYC).", "optB88-vdW single point on a slab in our DFT code, with a search for lower electronic states, 2 runs (87 to 95 atoms): 48 to 55 s each on 16 vCPUs (AMD EPYC).", "RPBE single point on a slab in our DFT code, with a search for lower electronic states, 2 runs (87 to 95 atoms): 24 to 44 s each on 16 vCPUs (AMD EPYC).", "searches for saddles and their ends with a learned potential, and not DFT (95 atoms): 13 s on one shared H100.", "rev-vdW-DF2 force constants of an adsorbate by finite differences in our DFT code, 2 runs (95 atoms): 337 to 388 s each on 16 vCPUs (AMD EPYC)."]}